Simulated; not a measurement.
{"formula": "Sr3TeSe2", "space_group": "P-3m1", "property": "large polarons", "method": {"name": "r²SCAN+rVV10, by Fröhlich's model and Feynman's solution of it, from the band masses, the Born charges and the vibrations at Γ, with the response to a field in r²SCAN", "program": "dft", "known_error": "In our tests on six simple semiconductors and halides, the electrons' coupling lay within 20% of the value that follows from measurements in five (listed by Devreese, arXiv:cond-mat/0004497) and was half of it in CuCl (whose measured phonon we took from memory), and holes, edges of d or f bands and compounds of Pb, Bi or Po weren't tested."}, "notes": ["Spin–orbit coupling is left out. Where an edge is made of the levels of Te or Se, other than s levels, it can change that carrier's mass severalfold, and the other values change with the mass.", "Masses are in electron masses, at the polar phonons' energy from each band edge, and α is the Fröhlich coupling. The model leaves out short-range forces, which can trap a carrier whatever its α.", "The remaining notes are on the crystal's structure and ground state.", "The gap in r²SCAN+rVV10 is typically 20 to 30% too narrow, by our tests.", "With spin–orbit coupling a gap in r²SCAN+rVV10 is usually too narrow, so it needn't be nearer the real one than the gap without."], "values": {"electron_frohlich_coupling": 1.6, "electron_polaron_binding_meV": 39, "electron_polaron_mass_m_e": 0.53, "hole_frohlich_coupling": 2.06, "hole_polaron_binding_meV": 50, "hole_polaron_mass_m_e": 1.1, "mean_longitudinal_polar_phonon_meV": 24}, "structure": {"cell": {"a": 4.51, "c": 11.07}, "sites": [["Sr", "1a", 0, 0, 0], ["Sr", "2d", "1/3", "2/3", 0.3195], ["Te", "1b", 0, 0, 0.5], ["Se", "2d", "1/3", "2/3", 0.8403]], "relaxed_in": "r²SCAN+rVV10", "starting_structure": "a calculated one from the Open Quantum Materials Database"}, "ground_state": {"method": "r²SCAN+rVV10", "program": "dft", "energy_above_hull_meV_per_atom": 15, "magnetic_order": "none"}, "notes_on_the_results": {"notes": ["ε∞ is 4.99 and ε₀ is 10.3, and 1/ε∞ − 1/ε₀, as a mean over directions, is 0.104. The longitudinal polar modes that screen most lie at about 24 meV.", "Electrons, at M: the conductivity mass is 0.37, and α uses ⟨√m⟩² = 0.42. Summed over the polar modes, α is 1.60, and with a mean phonon of 24 meV the length √(ħ/2mω) is 19.6 Å. The polaron is bound by 38.8 meV, and its mass is 0.53. With the band's anisotropy, the coupling is taken to add to the polaron's mass as α = 1.80 would in a round band. By direction and band, the masses run from about 0.27 to 1.2 or more, so one mass stands for them only roughly.", "Holes, at Γ: the conductivity mass is 0.71, and α uses ⟨√m⟩² = 0.69, over 2 bands. Summed over the polar modes, α is 2.06, and with a mean phonon of 24 meV the length √(ħ/2mω) is 15.2 Å. The polaron is bound by 50.4 meV, and its mass is 1.1. The bands' mixing, which is left out, would make the polaron heavier. By direction and band, the masses run from about 0.23 to 1.7 or more, so one mass stands for them only roughly."]}, "run_times": {"this_property": ["r²SCAN+rVV10 finite-difference Γ-point phonons with their ground state (6 atoms, 72 k-points): 26 s on 16 vCPUs (Intel Xeon).", "r²SCAN DFPT permittivity and Born charges with their ground state (6 atoms, 72 k-points, further k-points of its own for the field's response): 45 s on 4 vCPUs (AMD EPYC).", "r²SCAN+rVV10 single point with band energies, 2 runs (6 atoms, 50 k-points): 8 s (bands at 98 k-points) and 9 s (bands at 56 k-points) on 4 vCPUs (Intel Xeon).", "Together these used 11 vCPU-minutes."]}}